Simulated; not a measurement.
{"formula": "NdCuOSe", "space_group": "P4/nmm", "property": "band gap", "method": {"name": "HSE06, without phonons or spin–orbit coupling", "program": "our DFT code", "known_error": "In our tests on 80 compounds of Cu or Ag, HSE06 missed the measured gap by 0.35 eV on average, and was usually too narrow."}, "notes": ["Real 4f levels can lie within the gap, and absorb light below it.", "The remaining notes are on the crystal's structure and ground state.", "Nd is calculated as trivalent, with its 4f electrons held in the core, so their moment and levels are left out. Its PAW file is pslibrary's, regenerated with an added f projector that was set by agreement with VASP."], "values": {"band_gap_eV": 2.54, "gap_type": "direct", "valence_top_at": "Γ", "conduction_bottom_at": "Γ", "least_direct_gap_eV": 2.54}, "structure": {"origin_choice": 2, "cell": {"a": 3.997, "c": 8.78}, "sites": [["Nd", "2c", 0.25, 0.25, 0.3628], ["Cu", "2a", 0.75, 0.25, 0], ["O", "2b", 0.75, 0.25, 0.5], ["Se", "2c", 0.25, 0.25, 0.8279]], "relaxed_in": "r²SCAN", "starting_structure": "a calculated one, made by putting other elements into a structure from the Materials Project or the Crystallography Open Database and relaxing it with the learned potential PET-OMat"}, "ground_state": {"method": "r²SCAN", "program": "our DFT code", "energy_above_hull_meV_per_atom": 0, "band_gap_eV": 1.86, "magnetic_order_without_4f_moments": "none"}, "run_times": {"this_property": ["Our DFT code, HSE06 single point with band energies (8 atoms, 64 k-points, bands at 1 k-point): 31 s on 16 vCPUs (Intel Xeon)."]}}